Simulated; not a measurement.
{"formula": "CaY2InO", "space_group": "P4/mmm", "property": "electric field gradients and quadrupole couplings", "method": {"name": "r²SCAN", "program": "dft", "known_error": "In our tests on 74 crystals, 83 quadrupole couplings of various elements lay typically 10% from the measured ones, and within 25% four times in five, though small ones can be far off."}, "notes": ["The gradients are for atoms at rest. Vzz is the tensor's principal value of largest size. A coupling is the size of eQVzz/h, for the isotope's tabulated quadrupole moment Q (Stone, IAEA, INDC(NDS)-0833, 2021).", "Spin–orbit coupling is left out, which can move the gradients at and beside In. In our tests it moved some heavy elements' by next to nothing, and Bi's in Bi₂Se₃ by over half."], "caution": "Some of these results are doubtful; see the notes after them.", "structure": {"cell": {"a": 4.788, "c": 4.788}, "sites": [["Ca", "1a", 0, 0, 0], ["Y", "2e", 0, 0.5, 0.5], ["In", "1c", 0.5, 0.5, 0], ["O", "1b", 0, 0, 0.5]], "relaxed_in": "r²SCAN", "starting_structure": "a calculated one from the Alexandria database"}, "values": {"sites": {"Ca": {"Vzz_1e21_V_per_m2": -1.36, "asymmetry": 0.0, "isotope": "43Ca", "quadrupole_coupling_size_MHz": 1.34, "highest_NQR_line_MHz": 0.286}, "Y": {"Vzz_1e21_V_per_m2": 4.43, "asymmetry": 0.89}, "In": {"Vzz_1e21_V_per_m2": 0.03}, "O": {"Vzz_1e21_V_per_m2": -0.3, "asymmetry": 0.0, "isotope": "17O", "quadrupole_coupling_size_MHz": 0.185, "highest_NQR_line_MHz": 0.055}}}, "ground_state": {"method": "r²SCAN", "program": "dft", "energy_above_hull_meV_per_atom": 15, "magnetic_order": "none"}, "notes_on_the_results": {"notes": ["By Löwdin's projections, In's p orbital along the axis of Vzz holds 0.92 electrons, and the two across it 0.95 each on average. These counts move charge from anions to cations, so they compare only between sites with like neighbours, and to about 0.03 electron. In our tests an imbalance of under 0.2 electron followed the gradient poorly.", "At Ca, Y and O, a coarser mesh of k-points may change the gradient by up to a quarter, or by 0.04 × 10²¹ V/m² where it is small.", "At In the asymmetry comes out as 0.00, with Vzz along c, and 115In's coupling and highest NQR line as 0.517 and 0.086 MHz. Only Vzz is given as a value, and it shows only that the gradient is near zero, since in a metal so small a one may be mostly the k-mesh's noise.", "Where the asymmetry is near 1, Vzz's sign and axis say little."]}, "run_times": {"this_property": ["r²SCAN single point with electric field gradients, 2 runs (5 atoms): 14 s (1,694 k-points) and 24 s (3,456 k-points) on 4 vCPUs (AMD EPYC).", "r²SCAN single point (5 atoms, 864 k-points): 13 s on 4 vCPUs (AMD EPYC).", "Together these used 3.4 vCPU-minutes."]}}